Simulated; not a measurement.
{"formula": "MgAs2", "space_group": "I4_122", "property": "point defect", "of": {"defect": "As vacancy"}, "method": {"name": "DD-RSH-CAM supercell at one k-point, with the atoms held where r²SCAN left them after a search in PBEsol, and corrected for its size", "program": "VASP 6.6.1, with our DFT code for the band gap and the permittivities, and pydefect 0.10.1 for the correction"}, "notes": ["Charges from +3 to −3 were calculated, in a supercell of 48 atoms whose images lie 11.2 Å apart. There, at one mean-value k-point, away from Γ, VASP relaxed 26 defect structures with PBEsol, and then, with r²SCAN, the best at each charge that the defect held. A relaxation stops, often at its first step in the second functional, once it is predicted to gain under 4 meV more in the first or 8 meV in the second, and that gain is counted. One that runs out of steps may have up to 50 meV left. The size correction (after Kumagai and Oba) uses a static permittivity of 12.4 to 14.0 by axis.", "Only the nearest neighbours are listed, so longer bonds may be left out.", "The remaining notes are on the crystal's structure and ground state.", "The gap in r²SCAN is typically 20 to 30% too narrow, by our tests."], "caution": "The crystal's structure or ground state is in some doubt; see the notes after the results.", "structure": {"cell": {"a": 7.945, "c": 4.602}, "sites": [["Mg", "4a", 0, 0, 0], ["As", "8f", 0.4432, 0.25, 0.125]], "relaxed_in": "r²SCAN", "starting_structure": "a calculated one from the Alexandria database"}, "values": {"host_band_gap_eV": 1.59, "stable_charges": [1, -1], "transition_levels": [{"charges": "+1/-1", "above_valence_band_eV": 1.21, "below_conduction_band_eV": 0.38}]}, "ground_state": {"method": "r²SCAN", "program": "our DFT code", "energy_above_hull_meV_per_atom": 46, "magnetic_order": "none"}, "notes_on_the_results": {"notes": ["VASP then ran DD-RSH-CAM on five of the defect's structures and on the perfect cell, with the atoms held. Those are the states that were stable in r²SCAN or might become so, and the hybrid hasn't tested any other charge. The valence-band top is the perfect cell's highest level, moved by r²SCAN's step from its k-point to the true top, and the gap of 1.6 eV is DD-RSH-CAM's by our DFT code. DD-RSH-CAM's share of exact exchange falls from 100% at short range to 11% at long range, which is the inverse of the crystal's electronic permittivity, and is half way between at 0.4 Å.", "As the Fermi level rises through the gap, the defect's charge goes from +1 to −1. (+1/−1) lies 1.21 eV above the valence-band top and 0.38 eV below the conduction-band bottom. It takes more than one electron at once (negative U), and there the charge 0 lies 0.24 eV higher.", "Counting from the valence-band top, the study from r²SCAN's energies, in HSE06's gap of 1.5 eV, has (+1/−1) at 1.04 eV. That puts (+1/−1) 0.45 eV below HSE06's conduction-band bottom.", "At a charge of +1, one As atom nearby moves 1.8 Å, to lie between two empty sites, and then has 2 As at 2.48 to 2.56 Å and 2 Mg at 2.73 to 2.87 Å. At a charge of −1, one As atom nearby moves 2.0 Å, into the empty site (so that the vacancy is then on that atom's site), and then has 1 As at 2.51 Å and 4 Mg at 2.59 to 3.03 Å.", "The remaining notes are on the crystal's structure and ground state.", "Only estimates put some other structures of this formula higher, so one may still be lower. They rest on stored DFT results in our DFT code's r²SCAN+rVV10, shifted by a fit to the scale of our DFT code's r²SCAN. Only the shift depends on structures that a learned potential relaxed."], "on_the_method": {"known_error": "This sort of defect wasn't checked systematically, but donors' levels deeper than 0.1 eV were 0.4 eV from measured ones on average, and anion vacancies' 0.2 eV."}}, "run_times": {"this_property": ["Our DFT code, r²SCAN DFPT permittivity and Born charges with their ground state (6 atoms, 160 k-points, 640-point k-mesh for the density and further k-points of its own for the field's response): 70 s on 4 vCPUs (AMD EPYC).", "Our DFT code, RPA@r²SCAN dielectric matrix at one q-point with its ground state (6 atoms, 3 k-points, 1,304 empty bands, 150 eV screening cutoff): 15 s on 16 vCPUs (Intel Xeon).", "Our DFT code, DD-RSH-CAM single point (6 atoms, 6×6×6 k-mesh): 38 s on 16 vCPUs (Intel Xeon).", "Our DFT code, DD-RSH-CAM's screened stand-in single point with band energies (6 atoms, 6×6×6 k-mesh, bands at 2 k-points): 93 s on 16 vCPUs (Intel Xeon).", "Our DFT code, r²SCAN single point (6 atoms, 81 k-points): 4 s on 4 vCPUs (AMD EPYC 9R45).", "Our DFT code, HSE06 single point with band energies (6 atoms, 6×6×6 k-mesh, bands at 2 k-points): 69 s on 16 vCPUs (Intel Xeon).", "Our DFT code, r²SCAN single point with band energies (6 atoms, 192 k-points, bands at 4 k-points): 9 s on 4 vCPUs (Intel Xeon 6975P-C).", "Our DFT code, r²SCAN DFPT Γ-point phonons, permittivity and Born charges with their ground state (6 atoms, 160 k-points, 640-point k-mesh for the density and further k-points of its own for the field's response): 35 s on 16 vCPUs (AMD EPYC).", "pydefect, finite-size charge corrections, 34 runs: 2 to 3 s each on 4 vCPUs, summing to 73 s.", "Its runs, timed or not, include those on the perfect crystal, and the semilocal search for the defect's structures."]}}